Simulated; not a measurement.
{"material": "amorphous Hf₀.₇Y₀.₃O₁.₁₃N₀.₄₈ on monolayer WSe₂", "family": "amorphous insulators on monolayer channels", "design": {"channel": "WSe2", "host": "Hf", "guest": "Y", "share": 0.3, "nitrogen": 0.3}, "what": "one cell of amorphous Hf₀.₇Y₀.₃O₁.₁₃N₀.₄₈", "formula": "Hf28Y12N20O44", "method": "Quenched from the melt with the learned potential PET-MAD, which also gave the vibrations, and relaxed with its cell in r²SCAN (our DFT code). The gap with vibrations is from one snapshot, so its difference from the gap at rest is noisy. A gap is at Γ. It passes over one filled level for every 20 anions, and up to as many empty ones that are spread over fewer than ten atoms. The optical permittivity is from r²SCAN in VASP.", "check_against_measurements": {"summary": "This method failed its check, against 20 barriers for holes by photoemission on MoS₂ and WS₂ of one or more layers. A change of insulator was 1.31 eV off (root mean square), where 0.5 was allowed and predicting no change gives 1.28. The values were 1.0 eV off, and the worst, one each of TiO₂ and ZnO, 2.5 eV. Three changes of channel on silica were 0.95 eV off, against 0.57. Six conduction edges by internal photoemission were from 0.4 eV too low to 1.4 eV too high. These figures are from before hydrogen was tethered to the anions in the melt. The channel's gap, which the barrier for electrons subtracts, is unchecked, as are the density, the permittivity and the bonds.", "properties": {}}, "caveats": ["By our own rule, a cell is partly crystallised if its cations' strongest Bragg peak is over half a perfect crystal's. Glassy ones have 0.15 to 0.4 of it, and some lie between.", "The hybrid's gaps of these glasses can miss those of real films by about 2 eV either way. Silica's is 9.9 eV against a measured 8.9 (Afanas'ev and Stesmans, 2000)."], "quench_ps": 14.1, "partly_crystallised": true, "density_g_cm3": 8.3, "optical_permittivity_zz": 5.014, "gap_ev": {"r2scan": 3.243, "hse06": 3.985, "dielectric_dependent_pbe0": 4.338, "dielectric_dependent_pbe0_with_vibrations": 4.262}, "cations": {"Hf": {"anions_around": 5.714, "median_bond_angstrom": 2.114}, "Y": {"anions_around": 6.667, "median_bond_angstrom": 2.333}}, "largest_force_left_ev_angstrom": 0.056, "structure_from_learned_potential": {"lattice_angstrom": [[11.218, 0.0, 0.0], [0.0, 11.218, 0.0], [0.0, 0.0, 11.218]], "sites_fractional": [["N", 0.6385, 0.6741, 0.4329], ["Hf", 0.7849, 0.7785, 0.4387], ["Hf", 0.3152, 0.9131, 0.8614], ["O", 0.7606, 0.2334, 0.5078], ["Hf", 0.3344, 0.6731, 0.2963], ["O", 0.7919, 0.7193, 0.6137], ["O", 0.1645, 0.0779, 0.6383], ["Hf", 0.4217, 0.4227, 0.1185], ["O", 0.8192, 0.9696, 0.6907], ["O", 0.7139, 0.2002, 0.9509], ["Hf", 0.8161, 0.0901, 0.8504], ["O", 0.3855, 0.1259, 0.2545], ["N", 0.8133, 0.743, 0.2559], ["O", 0.2809, 0.3608, 0.2208], ["Y", 0.8264, 0.7818, 0.8044], ["Hf", 0.1283, 0.7019, 0.4608], ["O", 0.2716, 0.8627, 0.6975], ["O", 0.4771, 0.9765, 0.8182], ["Hf", 0.0445, 0.9332, 0.9388], ["O", 0.0853, 0.9347, 0.1297], ["O", 0.8462, 0.2574, 0.7434], ["Hf", 0.5087, 0.85, 0.4488], ["N", 0.6597, 0.7508, 0.0616], ["Y", 0.1756, 0.2043, 0.8086], ["N", 0.9507, 0.6585, 0.4418], ["O", 0.2358, 0.5638, 0.4072], ["O", 0.0036, 0.0715, 0.8057], ["O", 0.1037, 0.3068, 0.4141], ["O", 0.7328, 0.4795, 0.6206], ["O", 0.4651, 0.5468, 0.2576], ["Hf", 0.7345, 0.3474, 0.0792], ["Y", 0.3869, 0.4469, 0.8094], ["Y", 0.2761, 0.009, 0.1339], ["O", 0.5657, 0.359, 0.8002], ["O", 0.6517, 0.9858, 0.134], ["N", 0.3963, 0.837, 0.0059], ["O", 0.1551, 0.7668, 0.2894], ["Y", 0.1342, 0.4004, 0.08], ["N", 0.6831, 0.9324, 0.4681], ["Hf", 0.5663, 0.9043, 0.9948], ["Y", 0.5221, 0.185, 0.8927], ["O", 0.6123, 0.139, 0.7033], ["N", 0.1714, 0.7888, 0.9438], ["N", 0.5483, 0.2951, 0.1022], ["O", 0.089, 0.8711, 0.5221], ["Hf", 0.2665, 0.9618, 0.5348], ["Hf", 0.3539, 0.704, 0.6435], ["O", 0.4546, 0.5517, 0.6305], ["Y", 0.9485, 0.2683, 0.5206], ["Hf", 0.9578, 0.1272, 0.1382], ["Hf", 0.8056, 0.8791, 0.1221], ["O", 0.8577, 0.4365, 0.423], ["Hf", 0.3389, 0.6717, 0.9857], ["Y", 0.0441, 0.9485, 0.3382], ["N", 0.7127, 0.4938, 0.2143], ["Hf", 0.4402, 0.1894, 0.5942], ["O", 0.9431, 0.6077, 0.7559], ["O", 0.2115, 0.0356, 0.3738], ["Hf", 0.6844, 0.3103, 0.6783], ["Y", 0.6699, 0.3679, 0.3906], ["N", 0.7797, 0.4639, 0.9545], ["N", 0.4755, 0.7909, 0.2755], ["N", 0.3068, 0.638, 0.8121], ["N", 0.4426, 0.0158, 0.5369], ["Hf", 0.1174, 0.6708, 0.809], ["Hf", 0.8752, 0.5573, 0.2851], ["O", 0.6634, 0.6582, 0.7998], ["O", 0.007, 0.4207, 0.626], ["Hf", 0.617, 0.6331, 0.6225], ["O", 0.9208, 0.7923, 0.9986], ["O", 0.5536, 0.3188, 0.5449], ["Hf", 0.6139, 0.6665, 0.2394], ["Hf", 0.545, 0.1336, 0.1836], ["Y", 0.9416, 0.4229, 0.8454], ["Hf", 0.6518, 0.5939, 0.9613], ["Hf", 0.776, 0.0747, 0.4055], ["Hf", 0.6136, 0.9553, 0.6907], ["N", 0.8708, 0.0147, 0.2536], ["N", 0.8946, 0.0271, 0.0043], ["N", 0.5254, 0.7929, 0.6353], ["O", 0.8821, 0.2828, 0.1543], ["Hf", 0.9998, 0.9853, 0.6408], ["O", 0.1331, 0.1651, 0.181], ["N", 0.9428, 0.0663, 0.4866], ["Hf", 0.2375, 0.2242, 0.3287], ["N", 0.6943, 0.9373, 0.8649], ["N", 0.3235, 0.7836, 0.4721], ["O", 0.3214, 0.2671, 0.4877], ["O", 0.0166, 0.8387, 0.7711], ["Hf", 0.8963, 0.5557, 0.5842], ["O", 0.2591, 0.6091, 0.135], ["O", 0.3738, 0.1991, 0.7599], ["O", 0.1655, 0.6327, 0.625], ["O", 0.0851, 0.5512, 0.9415], ["Y", 0.0756, 0.707, 0.1087], ["O", 0.2108, 0.0392, 0.9362], ["O", 0.0109, 0.5333, 0.1809], ["Y", 0.2007, 0.4245, 0.5455], ["O", 0.664, 0.1892, 0.3062], ["O", 0.2242, 0.3774, 0.7278], ["O", 0.3098, 0.3692, 0.9814], ["O", 0.4557, 0.0629, 0.0367], ["O", 0.0539, 0.2936, 0.9399], ["N", 0.4796, 0.548, 0.9904]]}, "structure_after_r2scan": {"lattice_angstrom": [[11.399, -0.002, 0.116], [-0.002, 11.062, -0.166], [0.116, -0.166, 11.188]], "sites_fractional": [["N", 0.6418, 0.6718, 0.4319], ["Hf", 0.7842, 0.7792, 0.4423], ["Hf", 0.3208, 0.9132, 0.8582], ["O", 0.7653, 0.235, 0.5102], ["Hf", 0.3352, 0.673, 0.295], ["O", 0.7887, 0.7183, 0.6156], ["O", 0.1599, 0.0855, 0.6325], ["Hf", 0.4201, 0.4211, 0.1161], ["O", 0.8247, 0.9652, 0.6986], ["O", 0.7091, 0.1993, 0.9492], ["Hf", 0.8187, 0.0898, 0.855], ["O", 0.3841, 0.1295, 0.2544], ["N", 0.8186, 0.743, 0.258], ["O", 0.2827, 0.364, 0.2219], ["Y", 0.8281, 0.7795, 0.8081], ["Hf", 0.1256, 0.6985, 0.4573], ["O", 0.2727, 0.8695, 0.693], ["O", 0.4765, 0.9824, 0.8143], ["Hf", 0.0479, 0.9348, 0.9386], ["O", 0.0846, 0.9485, 0.1301], ["O", 0.8457, 0.2557, 0.7446], ["Hf", 0.5072, 0.8543, 0.4484], ["N", 0.6631, 0.7456, 0.0611], ["Y", 0.1792, 0.2063, 0.8092], ["N", 0.9503, 0.6591, 0.4441], ["O", 0.2368, 0.5616, 0.4044], ["O", 0.0073, 0.073, 0.8089], ["O", 0.1033, 0.305, 0.4193], ["O", 0.7294, 0.4767, 0.6163], ["O", 0.466, 0.5453, 0.2554], ["Hf", 0.7346, 0.3478, 0.0811], ["Y", 0.3868, 0.4427, 0.8041], ["Y", 0.2755, 0.0122, 0.1336], ["O", 0.5685, 0.3636, 0.8037], ["O", 0.6511, 0.985, 0.1383], ["N", 0.397, 0.838, 0.0034], ["O", 0.1516, 0.7652, 0.2871], ["Y", 0.1386, 0.3928, 0.0837], ["N", 0.6814, 0.9337, 0.4792], ["Hf", 0.568, 0.9009, 0.9998], ["Y", 0.5185, 0.1872, 0.8938], ["O", 0.6094, 0.1373, 0.698], ["N", 0.1718, 0.7905, 0.9446], ["N", 0.5502, 0.2979, 0.105], ["O", 0.0915, 0.8709, 0.5207], ["Hf", 0.2628, 0.9636, 0.527], ["Hf", 0.352, 0.7047, 0.6385], ["O", 0.4544, 0.551, 0.6265], ["Y", 0.951, 0.2621, 0.5273], ["Hf", 0.9601, 0.1255, 0.1416], ["Hf", 0.8049, 0.8753, 0.1246], ["O", 0.8635, 0.4353, 0.4239], ["Hf", 0.3383, 0.6716, 0.9836], ["Y", 0.0405, 0.9443, 0.3378], ["N", 0.7157, 0.4896, 0.2222], ["Hf", 0.44, 0.1928, 0.5877], ["O", 0.9405, 0.6089, 0.7587], ["O", 0.2064, 0.0364, 0.3653], ["Hf", 0.6858, 0.3076, 0.6809], ["Y", 0.6758, 0.3717, 0.3975], ["N", 0.7781, 0.4637, 0.9552], ["N", 0.4798, 0.7889, 0.2751], ["N", 0.3065, 0.6407, 0.8078], ["N", 0.434, 0.0198, 0.5207], ["Hf", 0.1179, 0.67, 0.8083], ["Hf", 0.8785, 0.5538, 0.2861], ["O", 0.6607, 0.6602, 0.798], ["O", 0.0036, 0.4218, 0.6299], ["Hf", 0.6133, 0.6329, 0.6203], ["O", 0.9238, 0.7925, 0.001], ["O", 0.5573, 0.3175, 0.5464], ["Hf", 0.615, 0.6604, 0.2411], ["Hf", 0.5443, 0.1362, 0.1866], ["Y", 0.9442, 0.4239, 0.8479], ["Hf", 0.6464, 0.5882, 0.9534], ["Hf", 0.7727, 0.074, 0.4088], ["Hf", 0.6191, 0.9528, 0.694], ["N", 0.8698, 0.0148, 0.256], ["N", 0.8948, 0.0265, 0.0055], ["N", 0.5202, 0.7941, 0.6344], ["O", 0.878, 0.2804, 0.1533], ["Hf", 0.0021, 0.9831, 0.6437], ["O", 0.1333, 0.1806, 0.1771], ["N", 0.9366, 0.0563, 0.4905], ["Hf", 0.2379, 0.2279, 0.3286], ["N", 0.6912, 0.9365, 0.8669], ["N", 0.3228, 0.7828, 0.4677], ["O", 0.3222, 0.2737, 0.487], ["O", 0.0185, 0.8366, 0.7725], ["Hf", 0.8926, 0.555, 0.585], ["O", 0.2593, 0.6069, 0.1322], ["O", 0.377, 0.2116, 0.7555], ["O", 0.1645, 0.6341, 0.6223], ["O", 0.0853, 0.553, 0.9418], ["Y", 0.0743, 0.7012, 0.104], ["O", 0.2156, 0.0405, 0.9335], ["O", 0.0129, 0.5275, 0.1805], ["Y", 0.1966, 0.4272, 0.5487], ["O", 0.6602, 0.1882, 0.3123], ["O", 0.218, 0.3827, 0.7305], ["O", 0.3138, 0.3558, 0.9774], ["O", 0.4603, 0.0629, 0.039], ["O", 0.0544, 0.2942, 0.9392], ["N", 0.475, 0.5458, 0.9862]]}, "run_times": ["r²SCAN and HSE06 on the channel in our DFT code, 2 runs (3 to 12 atoms): 24 to 45 s each on 16 vCPUs (AMD EPYC, Intel Xeon).", "melt, quench and vibrations of the glass with PET-MAD, 6 runs (104 atoms): 1,529 to 2,790 s each on 4 vCPUs (AMD EPYC).", "r²SCAN relaxation of the glass in our DFT code, 6 runs (104 atoms): 143 to 904 s each on 16 vCPUs (AMD EPYC, Intel Xeon).", "levels of the glass in our DFT code, once with HSE06 and twice with dielectric-dependent PBE0, 6 runs (104 atoms): 432 to 828 s each on 16 vCPUs (AMD EPYC, Intel Xeon).", "melt and quench of the film with PET-MAD, 16 runs (134 atoms): 1,832 to 3,941 s each on 4 vCPUs (AMD EPYC).", "relaxation of the sheet on the film with PET-MAD and D3, 16 runs (170 atoms): 437 to 946 s each on 4 vCPUs (AMD EPYC).", "r²SCAN+rVV10 relaxation of the stack in our DFT code, 16 runs (170 atoms): 100 to 447 s each on 16 vCPUs (AMD EPYC, Intel Xeon)."]}